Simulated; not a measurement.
{"title": "the dangling bond of (*Ge)₃Ge• taking Br from HBr, on Ge(111), with one H on each top Ge atom", "sort": "a dangling bond's halogenation", "process": "chemical etching, by neutral molecules or atoms in a vacuum, with no ions, light or solvent", "equation": "(*Ge)₃Ge• + HBr(g) → (*Ge)₃GeBr + H(g)", "notation": "A star marks an atom that is bound to the rest of the solid, a dot a dangling bond, and (g) one molecule or atom in the gas.", "surface": "Ge(111), with one H on each top Ge atom. On the reacting Ge atom, H was taken off, which leaves a dangling bond.", "molecules": ["HBr, hydrogen bromide"], "series": [{"series": "A dangling bond takes a halogen from a molecule (the surface: Ge(111), with one H on each top Ge atom; the site: 1; the atom's end groups: none; the atom's bonds to the solid: 3)", "what_changes": "the etchant", "here": "HBr"}, {"series": "A dangling bond takes a halogen from a molecule (the etchant: HBr; the atom's end groups: none; the atom's bonds to the solid: 3)", "what_changes": "the surface and its site", "here": "Ge(111), with one H on each top Ge atom; site 1; (*Ge)₃Ge"}], "method": {"slab": "The slab was cut from the bulk crystal, with 3 bilayers and an H-capped back. The lowest bilayer and its H are held. For this record DFT relaxed all but the 27 held atoms of the slab's 71 (Ge₅₄H₁₇), in a periodic cell of 12.00 by 12.00 Å at 120° (1.25 nm²) that is 30 Å high. The cell's sides and the held atoms' places were set beforehand, with our DFT code, another plane-wave PAW code.", "dft": "Plane-wave PAW DFT in VASP 6.6.1, with a cutoff of 500 eV, a 2×2 mesh of k-points shifted from Γ by 0.5 and 0.5 of a step, Gaussian smearing of 0.01 eV and a dipole correction. Each gas is one molecule in a box, at the same cutoff. The PAW datasets are VASP's Br_GW, Ge_GW, Ge_d and H_GW, whose projectors are applied in real space on slabs. Of an element's two, the one with the d shell as valence is for its atoms in the bonds that the search named, those that leave, those bound to N, O or F before the step, and a gas's. Structures were converged on r²SCAN+rVV10's own forces, to 0.045 eV/Å unless a doubt says otherwise, by our optimiser, in which a learned potential only chooses the next point. Each energy is then a single point from a fresh start, with its total moment held at a whole number. Where a closed shell on a slab had orbitals that polarise easily, or a narrow gap, a start with opposed moments was tried too, and a triplet if that won, if the gap was narrow or, in r²SCAN+rVV10, if one atom had filled and empty levels close together. A molecule with a small gap was tried at other total moments. Other methods began from r²SCAN+rVV10's moments, and on a slab kept an open shell's total. The lowest state is given, and that search can miss a lower one. The values in HSE06-D3(BJ), rev-vdW-DF2 and RPBE are such single points on r²SCAN+rVV10's structures, and not those methods' own minima or saddles. RPBE has no dispersion term, so can put a state that dispersion binds, as it does a large adsorbed molecule, far too high. Short launches in RPBE start each run, seed its spins, and print the charges of r²SCAN+rVV10's orbitals, which they then hold still. Their energies and forces, of which VASP can warn, aren't used. HSE06's exact exchange is on VASP's coarser grid (PRECFOCK = Fast), which by an estimate puts about 1% of such cases off by 0.02 to 0.05 eV, or over 10% of a small value.", "search": "Paths were searched with the potential PET-MAD (PET-MAD-S 1.6, learned from r²SCAN without spin), with D3(BJ) added. From 1 choice of reacting atoms it relaxed 80 poses with the bonds half made, tried to climb from 16 of them to saddles, and drove the bonds from 10 other starts, and found 6 paths, repeats included. One of the lowest paths was then tried in DFT. A lower path, or another reaction altogether, may exist. Any barrier between the gas and the path's start wasn't searched for in DFT. Beside those counts, a second search from 40 new starts, with another learned potential, offered DFT one further path. The path that is given came from it. The lowest product was also sought by a second search, from new starts.", "zero_point_terms": "They are harmonic, from the vibrations of 6 atoms at and around the reacting bonds, with all the others held. DFT's are from central differences of 0.03 Å, which soften the turning of an X–H, so that a free H₂'s or HF's reads up to about 200i cm⁻¹. "}, "known_errors": ["For five abstractions of H from silanes and germane by H or Br atoms in the gas, whose measured activation energies are 0.03 to 0.22 eV, r²SCAN+rVV10 and HSE06-D3(BJ) gave no barrier, and CCSD(T) on r²SCAN+rVV10's paths was 67% too low, so all missed our mark. These checks, and any counts of repeated searches, are from calculations in our DFT code, another code. The quickest 26 of 28 steps that were searched afresh in both codes had the same sort of outcome, though in one a search found only a part of the path. Their r²SCAN+rVV10 barriers and other energies differed by a mean 0.018 eV (under 2%), and by at most 0.05 eV but for two reaction energies (0.13 and 0.28 eV), whose searches probably found different products. The other 2 weren't compared.", "In a random 44 steps with a whole barrier, a harder search from another seed moved that by a mean 0.04 eV (3%), and lowered no highest saddle by over 0.05 eV, but in two it found only a barrier 0.3 or 0.5 eV (5 or 48%) higher. Of eight with a partial or stray path, it lowered one by 1.05 eV (75% of those barriers' mean). Of 11 with no barrier, it gave a saddle in one. ", "Energies are electronic ones, extrapolated to no smearing, with no zero-point, thermal or entropy terms and no spin–orbit coupling. They hold for this slab and coverage, and the slab's size wasn't varied for this case."], "doubts": ["Semilocal DFT spreads an unpaired electron too widely, which usually lowers a radical's barriers, and can remove them."], "reacting_bonds": {"mechanism_searched": "The reacting Ge atom takes Br from the molecule, whose rest leaves as a radical. Its taking H instead wasn't searched, and may be easier.", "site_and_mechanism": "directly", "bonds_to_form": ["Ge46–Br72"], "bonds_to_break": ["Br72–H73"]}, "outcome": "No saddle was found. The path rose to a shallow minimum 0.70 eV above its start. So as far as it was followed, the step needs only the rise to the products apart. The rest of the way to the gas wasn't calculated.", "values": [{"quantity": "rise with no saddle", "definition": "The energy of the products apart less that of the adsorbed complex. r²SCAN+rVV10 found no saddle on the way. The other methods didn't test for one.", "eV": {"r²SCAN+rVV10": 0.82, "HSE06-D3(BJ)": 0.74, "rev-vdW-DF2": 0.95, "RPBE": 0.89}, "agreement": "The slab's 3 methods with dispersion span 0.21 eV, or 26% of r²SCAN+rVV10's value.", "zero_point_term_to_add_eV": {"r²SCAN+rVV10": -0.14}}, {"quantity": "adsorption energy", "definition": "The energy of the adsorbed complex less that of the reactants apart. It's negative where the gas binds, before it reacts. Only places near the reacting sites were searched.", "eV": {"r²SCAN+rVV10": -0.27, "HSE06-D3(BJ)": -0.31, "rev-vdW-DF2": -0.28, "RPBE": 0.0}, "agreement": "The slab's 3 methods with dispersion agree on the sign, and span 0.04 eV, or 15% of r²SCAN+rVV10's value.", "zero_point_term_to_add_eV": {"r²SCAN+rVV10": 0.0}}, {"quantity": "reaction energy", "definition": "The energy of the products apart less that of the reactants apart. It's negative where the step releases energy. The surface after was relaxed from this path's end, and may not be in its lowest form.", "eV": {"r²SCAN+rVV10": 0.54, "HSE06-D3(BJ)": 0.43, "rev-vdW-DF2": 0.67, "RPBE": 0.89}, "agreement": "The slab's 3 methods with dispersion agree on the sign, and span 0.24 eV, or 44% of r²SCAN+rVV10's value. RPBE, without dispersion, has the same sign as r²SCAN+rVV10.", "zero_point_term_to_add_eV": {"r²SCAN+rVV10": -0.14}}, {"quantity": "reaction energy before anything leaves"}, {"quantity": "desorption energy of what leaves", "definition": "The energy of the products apart less that of the path's end. It includes the surface's relaxation afterwards, and no barrier to it was searched for.", "eV": {"r²SCAN+rVV10": 0.0, "HSE06-D3(BJ)": 0.0, "rev-vdW-DF2": 0.01, "RPBE": 0.01}, "agreement": "The slab's 3 methods with dispersion span 0.01 eV.", "zero_point_term_to_add_eV": {"r²SCAN+rVV10": -0.01}}], "notes": ["A separate search over sites and conformers found no product of this equation alone that lies more than 0.05 eV below this path's."], "states": {"about": "All of these are r²SCAN+rVV10's, unless a key names another method. An atom's number is its place in the cell, and a bonded neighbour is any atom within about 1.3 times the sum of the covalent radii, which at a saddle can be a mere contact. Energies count from the surface before the step, with any arriving gas far away. Stiff vibrations are the harmonic ones above 1300 cm⁻¹, of the atoms around the reacting bonds alone. An atom's moment is that within its Voronoi cell. A slab's gap and edges are those of the whole thin slab at its k-points, surface states and underside included, so they aren't the material's own. Those points omit Γ, so they can overstate even the slab's gap, and serve only to compare states. Where a molecule has no bound empty level, its LUMO is a state of its box. The dipole is the whole cell's, and is positive where its positive end is on top. Bader's charges are left out where their basins were doubtful, and on a slab with covalent bonds between like atoms, where their signs can mislead. Hirshfeld's are on another scale, and are usually several times smaller. ", "in_order": [{"state": "the surface before the step", "is": "a minimum", "bonded_neighbours_Å": {"Ge46": "Ge39 2.44, Ge40 2.44, Ge37 2.44"}, "hirshfeld_charges_e": {"Ge46": 0.01}, "moments_muB": {"cell": 1.0, "Ge46": 0.6}, "gap_eV": {"r²SCAN+rVV10": 0.54, "HSE06-D3(BJ)": 0.88}, "band_edges_from_the_vacuum_eV": {"r²SCAN+rVV10": {"highest_filled": -4.71, "lowest_empty": -4.16}, "HSE06-D3(BJ)": {"highest_filled": -4.88, "lowest_empty": -4.0}}, "dipole_e_Å": -0.03}, {"state": "the arriving gas", "is": "a molecule of HBr", "lengths_Å": {"Br72–H73": 1.42}, "stiff_vibrations_per_cm": [2650], "bonded_neighbours_Å": {"Br72": "H73 1.42", "H73": "Br72 1.42"}, "hirshfeld_charges_e": {"Br72": -0.09, "H73": 0.09}, "homo_lumo_gap_eV": {"r²SCAN+rVV10": 6.77, "HSE06-D3(BJ)": 7.31}}, {"state": "the adsorbed complex", "is": "a minimum off the path, the lowest that was found with the gas whole, which may lie at another site", "energy_eV": -0.27, "lengths_Å": {"Br72–H73": 1.5, "H73–Ge46": 2.09, "Br72–Ge46": 3.58}, "stiff_vibrations_per_cm": [1716], "bonded_neighbours_Å": {"Ge46": "Ge39 2.43, Ge40 2.43, Ge37 2.43", "Br72": "H73 1.50", "H73": "Br72 1.50"}, "hirshfeld_charges_e": {"Ge46": 0.03, "Br72": -0.11, "H73": 0.01}, "moments_muB": {"cell": 1.0, "Ge46": 0.36, "H73": 0.16, "Br72": 0.14}, "gap_eV": {"r²SCAN+rVV10": 0.35, "HSE06-D3(BJ)": 0.68}, "dipole_e_Å": -0.3}, {"state": "the path's start", "is": "a minimum", "energy_eV": -0.16, "lengths_Å": {"Ge46–Br72": 3.46, "Br72–H73": 1.43}}, {"state": "the path's end", "is": "a minimum", "energy_eV": 0.54, "lengths_Å": {"Ge46–Br72": 2.36, "Br72–H73": 4.98}, "bonded_neighbours_Å": {"Ge46": "Br72 2.36, Ge40 2.44, Ge39 2.44, Ge37 2.44", "Br72": "Ge46 2.36", "H73": "none"}, "hirshfeld_charges_e": {"Ge46": 0.08, "Br72": -0.13, "H73": 0.0}, "moments_muB": {"cell": 1.0, "H73": 1.0}, "gap_eV": {"r²SCAN+rVV10": 1.49, "HSE06-D3(BJ)": 1.82}, "dipole_e_Å": -0.21}, {"state": "the surface after the step", "is": "a minimum", "lengths_Å": {"Ge46–Br72": 2.36}, "bonded_neighbours_Å": {"Ge46": "Br72 2.36, Ge39 2.44, Ge40 2.44, Ge37 2.44", "Br72": "Ge46 2.36"}, "hirshfeld_charges_e": {"Ge46": 0.08, "Br72": -0.13}, "gap_eV": {"r²SCAN+rVV10": 1.49, "HSE06-D3(BJ)": 1.82}, "band_edges_from_the_vacuum_eV": {"r²SCAN+rVV10": {"highest_filled": -4.98, "lowest_empty": -3.49}, "HSE06-D3(BJ)": {"highest_filled": -5.17, "lowest_empty": -3.35}}, "dipole_e_Å": -0.21}, {"state": "the leaving gas", "is": "an atom of H", "bonded_neighbours_Å": {"H73": "none"}, "hirshfeld_charges_e": {"H73": 0.0}, "moments_muB": {"molecule": 1.0, "H73": 1.0}}]}, "structures": {"about": "Positions in Å of the reacting groups and the atoms that hold them, with the vacuum along +z. The minima and saddles are r²SCAN+rVV10's. The slab is periodic in its plane, so two bonded atoms may be printed a cell apart.", "the path's start": "Ge37 2.00 8.09 14.08; Ge39 4.00 4.62 14.06; Ge40 6.00 8.08 14.08; Ge46 4.00 6.92 14.84; Br72 3.93 8.26 18.03; H73 3.90 9.17 19.13", "the path's end": "Ge37 1.98 8.10 14.06; Ge39 4.00 4.59 14.06; Ge40 6.03 8.10 14.06; Ge46 4.00 6.93 14.76; Br72 4.00 6.92 17.12; H73 4.61 6.81 22.06"}, "run_times": ["search for the step's paths with the learned potential PET-MAD and D3(BJ) (73 atoms): 800 s on 16 vCPUs (Intel Xeon).", "starts for a second search with the learned potential PET-MAD and D3(BJ) (73 atoms): 166 s on 8 vCPUs (AMD EPYC).", "searches for saddles and their ends with a learned potential, and not DFT (73 atoms): 28 s on one shared H100.", "single points on a second search's paths with the learned potential PET-MAD and D3(BJ) (73 atoms): 36 s on 4 vCPUs (Intel Xeon).", "search for the lowest product with the learned potential PET-MAD and D3(BJ) (73 atoms): 96 s on 16 vCPUs (AMD EPYC).", "first guesses at the step's saddles with the learned potential PET-MAD and D3(BJ) (73 atoms): 212 s on 16 vCPUs (AMD EPYC).", "relaxations with a learned potential, and not DFT (72 atoms): 4 s on one shared H100.", "checks of the proposed structures with the learned potential PET-MAD and D3(BJ) (73 atoms): 16 s on 8 vCPUs (AMD EPYC).", "single points of a molecule or a capped cluster in HSE06-D3(BJ), ωB97M-V, r²SCAN+rVV10, in a triple-zeta basis, in PySCF, 3 runs (1 to 13 atoms): 7 to 238 s each on 8 vCPUs (AMD EPYC, Intel Xeon).", "CCSD(T) of a molecule or a capped cluster in a triple-zeta basis, with MP2 in a quadruple-zeta one, in PySCF (13 atoms): 1,897 s on 16 vCPUs (AMD EPYC).", "CCSD(T) of a molecule or a capped cluster in a triple-zeta basis, with MP2 in a quadruple-zeta one, in PySCF, 2 runs (1 to 2 atoms): 4 to 9 s each on 8 vCPUs (AMD EPYC)."]}